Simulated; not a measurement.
{"formula": "Sc2MgCSb", "space_group": "P4/mmm", "property": "Mössbauer parameters", "of": {"nucleus": "121Sb"}, "method": {"name": "r²SCAN", "program": "dft", "known_error": "In our tests its isomer shifts missed 16 measured ones by 0.5 mm/s on average, and its quadrupole couplings missed 83 measured ones of various elements, three of them Sb's, by 10% in the median."}, "notes": ["The parameters are for atoms at rest. Velocities are for the γ ray of 37.13 keV. The coupling is eQVzz, for the ground level's tabulated quadrupole moment Q of −543 mb (Stone, IAEA, INDC(NDS)-0833, 2021).", "The isomer shift is against InSb, from the density at the nucleus by a straight line that is fitted to the measured shifts of 16 sites. In our tests that line put InSb itself at +0.47 mm/s, and not at zero. How well it ranks similar crystals hasn't been tested.", "Spin–orbit coupling is left out, which can move the gradients at and beside Sb. In our tests it moved some heavy elements' by next to nothing, and Bi's in Bi₂Se₃ by over half."], "values": {"sites": {"Sb": {"isomer_shift_mm_per_s": 1.74, "quadrupole_coupling_mm_per_s": 2.31, "Vzz_1e21_V_per_m2": -5.27, "asymmetry": 0, "Vzz_axis": "along c"}}}, "structure": {"cell": {"a": 4.553, "c": 4.347}, "sites": [["Sc", "2e", 0, 0.5, 0.5], ["Mg", "1a", 0, 0, 0], ["C", "1b", 0, 0, 0.5], ["Sb", "1c", 0.5, 0.5, 0]], "relaxed_in": "r²SCAN", "starting_structure": "a calculated one from the Open Quantum Materials Database"}, "ground_state": {"method": "r²SCAN", "program": "dft", "energy_above_hull_meV_per_atom": 0, "magnetic_order": "none"}, "notes_on_the_results": {"notes": ["By Löwdin's projections, Sb's valence shell holds 1.62 s and 4.26 p electrons, of which the p orbital along the axis of Vzz holds 1.39 electrons, and the two across it 1.44 each on average. These counts move charge from anions to cations, so they compare only between sites with like neighbours, and to about 0.03 electron. In our tests an imbalance of under 0.2 electron followed the gradient poorly. In a few test crystals an s electron was worth about −19 mm/s of shift, and a p electron +1."]}, "run_times": {"this_property": ["r²SCAN single point with electric field gradients, 2 runs (5 atoms): 16 s (1,960 k-points) and 19 s (4,212 k-points) on 4 vCPUs (AMD EPYC).", "r²SCAN single point (5 atoms, 972 k-points): 9 s on 4 vCPUs (AMD EPYC).", "Together these used 2.9 vCPU-minutes."]}}